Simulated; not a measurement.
{"formula": "V2O5", "space_group": "Pmmn", "property": "point defect", "of": {"defect": "Mo on V's site"}, "method": {"name": "HSE06 supercell at one k-point, with the atoms held where r²SCAN+rVV10 left them after a search in PBEsol, and corrected for its size", "program": "VASP 6.6.1, with our DFT code for the band gap and the permittivities, and pydefect 0.10.1 for the correction", "known_error": "Twenty donors' levels were 0.13 eV from measured ones on average, but the eight deeper than 0.1 eV were 0.3 off and the worst 1.2."}, "notes": ["Charges from +1 to −1 were calculated, in a supercell of 112 atoms whose images lie 11.0 Å apart. There, at one mean-value k-point, away from Γ, VASP relaxed eight defect structures with PBEsol, and then, with r²SCAN+rVV10, the best at each charge that the defect held. A relaxation stops, often at its first step in the second functional, once it is predicted to gain under 4 meV more in the first or 8 meV in the second, and that gain is counted. One that runs out of steps may have up to 50 meV left. The size correction (after Kumagai and Oba) uses a static permittivity of 5 to 27 by axis.", "Only the nearest neighbours are listed, so longer bonds may be left out.", "In such a compound of V, HSE06's gap may be too wide as well as too narrow, and the levels' depths err with it.", "The remaining notes are on the crystal's structure and ground state.", "A real form can lie above another if it is made at high pressure or temperature. DFT can also misrank two forms, as r²SCAN puts rutile above anatase, and hcp Co above bcc.", "In our tests on thirteen oxides of pentavalent V, the gap in r²SCAN was from 13% narrower than the measured one to 30% wider, and more often wider."], "caution": "Some of these results are doubtful; see the notes after them.", "values": {"host_band_gap_eV": 3.26, "stable_charges": [1, 0], "further_charges_may_be_stable": true, "transition_levels": [{"charges": "+1/0", "above_valence_band_eV": 2.4, "below_conduction_band_eV": 0.86}]}, "structure": {"origin_choice": 2, "cell": {"a": 3.535, "b": 11.563, "c": 4.222}, "sites": [["V", "4e", 0.25, 0.1018, 0.1119], ["O", "2a", 0.25, 0.25, 0.0065], ["O", "4e", 0.25, 0.1032, 0.4852], ["O", "4e", 0.25, 0.5687, 0.9962]], "relaxed_in": "r²SCAN+rVV10", "starting_structure": "a measured one from the Crystallography Open Database"}, "ground_state": {"method": "r²SCAN+rVV10", "program": "our DFT code", "energy_above_hull_meV_per_atom": 13, "magnetic_order": "none"}, "notes_on_the_results": {"notes": ["VASP then ran HSE06 on three of the defect's structures and on the perfect cell, with the atoms held. Those are the states that were stable in r²SCAN or might become so, and the hybrid hasn't tested any other charge. The valence-band top is the perfect cell's highest level, moved by r²SCAN's step from its k-point to the true top, and the gap of 3.3 eV is HSE06's by our DFT code.", "As the Fermi level rises through the gap, the defect's charge goes from +1 to 0. (+1/0) lies 2.40 eV above the valence-band top and 0.86 eV below the conduction-band bottom. No negative state was found to be stable in the gap (but no starting structure put a second electron into the first one's distortion).", "Counting from the valence-band top, the study from r²SCAN+rVV10's energies, in the same gap, has (+1/0) at 2.68 eV. That study's energy at a charge of 0 isn't plain r²SCAN's, whose self-interaction tends to spread a carrier. The trapped electron's energy is taken from its orbital, as calculated in the same structure without that carrier.", "At a charge of +1, it has 4 O at 1.67 to 1.89 Å, where V had 4 O at 1.58 to 1.87 Å. At a charge of 0, with one unpaired electron and 67% of the atoms' spin on one V, it has 4 O at 1.67 to 1.91 Å, where V had 4 O at 1.58 to 1.87 Å.", "At a charge of 0, HSE06 leaves a force of 1.6 eV/Å, net of any in the perfect cell, on an atom, so that state might gain up to some tenths of an eV by relaxing. With self-interaction taken out, the study in r²SCAN traps an electron 0.58 eV from the conduction-band bottom, at a charge of 0. Methods can differ by half an eV or more on such a carrier, even on one structure.", "Where Mo has a partly filled d or f shell, its levels are less sure, since its structures and spins are r²SCAN's, and a hybrid too can misplace such a shell. At a charge of −1 the extra electrons spread widely from each of the search's usual starting structures that settled in PBEsol, whose conduction band lies too low. So four distorted starting structures were relaxed again at a k-point where that band lies 0.09 eV higher. None gave a settled structure with those electrons localised in the gap. A DX centre isn't ruled out.", "The remaining notes are on the crystal's structure and ground state.", "The crystal's relaxation began in space group Pmn2_1 with 14 atoms in the primitive cell, and ended within 0.03 Å of the higher symmetry of space group Pmmn.", "The crystal lies 13 meV per atom above another structure of this formula, one from our own calculations in space group P4/n."]}, "run_times": {"this_property": ["Our DFT code, r²SCAN single point, 2 runs (14 atoms): 6 s (48 k-points) and 9 s (224 k-points) on 4 vCPUs (AMD EPYC).", "Our DFT code, r²SCAN single point with band energies (14 atoms, 48 k-points, bands at 97 k-points): 7 s on 16 vCPUs (AMD EPYC).", "Our DFT code, r²SCAN single point with band energies, 3 runs (14 atoms): from 8 s (48 k-points, bands at 31 k-points) to 9 s (120 k-points, bands at 4 k-points) on 4 vCPUs (AMD EPYC), summing to 25 s.", "Our DFT code, HSE06 single point with band energies (14 atoms, 64 k-points, bands at 3 k-points): 49 s on 16 vCPUs (AMD EPYC).", "Our DFT code, r²SCAN DFPT Γ-point phonons, permittivity and Born charges with their ground state (14 atoms, 100 k-points, further k-points of its own for the field's response): 31 s on 16 vCPUs (AMD EPYC).", "pydefect, finite-size charge corrections, 14 runs: 2 to 6 s each on 4 vCPUs, summing to 47 s.", "Its runs, timed or not, include those on the perfect crystal, and the semilocal search for the defect's structures."]}}